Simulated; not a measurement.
{"formula": "SrGeRuO6", "space_group": "P-31c", "property": "effective masses", "method": {"name": "r²SCAN without spin–orbit coupling or phonons, as the bare bands' conductivity masses, averaged over each edge's carriers at 300 K", "program": "The DFT code and BoltzTraP2 26.3.1", "known_error": "We have no test on magnets or on bands as narrow as its electrons' and holes', whose masses depend strongly on the functional, and whose real carriers often hop as small polarons."}, "notes": ["A carrier's mass is the harmonic mean over directions.", "The distance to the next band is the least at one k-point, among the states within 0.1 eV of the edge.", "The masses are averaged over magnetic domains.", "The moments are held in their order, which a real crystal may have lost at 300 K. Another order, even of nearly the same energy, can halve or double a heavy mass.", "The remaining notes are on the crystal's structure and ground state.", "r²SCAN can choose the wrong magnetic order, or give one to a crystal that really has none."], "caution": "Some of these results are doubtful; see the notes after them.", "values": {"electron_mass_mₑ": 13, "electron_masses_by_direction_mₑ": {"in the ab plane": 10, "along c": 33}, "electron_density_of_states_mass_mₑ": 10, "effective_density_of_conduction_states_at_300_K_per_cm3": 7.9e+20, "distance_to_the_next_conduction_band_of_its_spin_eV": 0.03, "hole_mass_mₑ": 7.4, "hole_masses_by_direction_mₑ": {"in the ab plane": 5.3, "along c": 35}, "hole_density_of_states_mass_mₑ": 9.0, "effective_density_of_valence_states_at_300_K_per_cm3": 6.8e+20, "distance_to_the_next_valence_band_of_its_spin_eV": 0.02}, "structure": {"cell": {"a": 5.073, "c": 10.736}, "sites": [["Sr", "2b", 0, 0, 0], ["Ge", "2c", "1/3", "2/3", 0.25], ["Ru", "2d", "2/3", "1/3", 0.25], ["O", "12i", 0.0026, 0.3878, 0.1505]], "relaxed_in": "r²SCAN", "starting_structure": "a calculated one from the Alexandria database"}, "ground_state": {"method": "r²SCAN", "program": "dft", "energy_above_hull_meV_per_atom": 52, "magnetic_order": "antiferromagnetic"}, "notes_on_the_results": {"notes": ["The gap of these bands, 0.49 eV, is well under HSE06's, 1.71, but HSE06 can overstate the gaps of such compounds, so either may be the nearer.", "The real crystal may be a metal, without these band edges.", "The magnetic cell is twice as large as the crystal's primitive cell. That folds the bands, so the next band can be the same one, brought from another wavevector.", "The remaining notes are on the crystal's structure and ground state.", "A distortion to a lower symmetry strains the crystal by up to 2.6% and shifts atoms by up to 0.09 Å, which is averaged out in the structure that is given.", "Without a U, the gap in r²SCAN of a compound with moments on an open d shell can be several times too narrow.", "The ground state leaves out spin–orbit coupling, which is strong on Ru, and can change or remove the moments, and with them the order and any gap."]}, "run_times": {"this_property": ["r²SCAN single point with band energies, 5 runs (36 atoms, 96 k-points, spin-polarised): from 39 s (bands at 2 k-points) to 3.6 min (bands at 320 k-points) on 16 vCPUs (AMD EPYC), summing to 11 min.", "BoltzTraP2, band interpolation and Boltzmann transport (36 atoms, 16 bands, 319 irreducible k-points): 5 s on 4 vCPUs (AMD EPYC).", "Together these used 2.8 vCPU-hours."]}}